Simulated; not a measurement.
{"formula": "La2NiGa10", "space_group": "I4/mmm", "property": "surface energy and work function", "of": {"face": "(1 0 1)", "terminations": ["Ga, with Ni at 0.21 Å beneath it as cut", "La, with Ga at 0.46 Å beneath it as cut"]}, "method": {"name": "r²SCAN on a slab", "program": "dft", "known_error": "In our r²SCAN tests, work functions were 0.2 eV too low on average and up to 0.7 (37 faces of 16 crystals), and five elements' mean surface energies within 21% of measurement; compounds' are untested."}, "notes": ["The slab has no spin, so any moment that Ni would take up at the face is left out.", "The surface stress is rough: in our test on one face of a metal, it went from 0.8 to 1.9 N/m with the mesh and the thickness.", "The cut breaks 24.4 La–Ga (3.24 to 3.54 Å), 17.4 Ga–Ga (2.58 to 3.07 Å) and 3.5 Ni–Ga (2.51 Å) bonds per nm², for the two new faces together.", "The slab's two sides differ, so its energy and stress are their means, and any pair of numbers is in the order of the terminations.", "The slab is bare and stoichiometric. A learned potential (PET-OMat) chose its cut and starting positions, from which r²SCAN relaxed it, with its middle held. A reconstruction may have been missed, and no other thickness was tried."], "values": {"mean_surface_energy_J_per_m2": 0.96, "work_function_eV": [3.99, 3.41], "mean_tensile_surface_stress_averaged_over_directions_N_per_m": 1.5, "outer_atoms_move_out_from_slab_middle_A": [{"Ga": -0.55}, {"La": -0.28}]}, "structure": {"cell": {"a": 4.342, "c": 26.095}, "sites": [["La", "4e", 0, 0, 0.1428], ["Ni", "2a", 0, 0, 0], ["Ga", "4d", 0, 0.5, 0.25], ["Ga", "4e", 0, 0, 0.3036], ["Ga", "4e", 0, 0, 0.397], ["Ga", "8g", 0, 0.5, 0.0484]], "relaxed_in": "r²SCAN", "starting_structure": "a calculated one from the Materials Project", "slab": {"atoms": 39, "thickness_A": 12.9, "surface_cell": {"a": 4.34, "b": 13.4, "gamma": 99.3}}}, "ground_state": {"method": "r²SCAN", "program": "dft", "energy_above_hull_meV_per_atom": 0, "magnetic_order": "none"}, "notes_on_the_results": {"notes": ["Another cut of this face gives 1.0 J/m², as the mean of its two sides.", "Another cut of this face gives 0.97 J/m²."]}, "run_times": {"this_property": ["The learned potential PET-OMat, first guess at the structure, which DFT may not use (13 atoms): 7 s on 4 vCPUs (AMD EPYC).", "The learned potential PET-OMat, screening and relaxations of candidate slabs, 4 runs: from 35 s (at most 112 atoms, 1 face) to 4.9 min (at most 112 atoms, 13 faces) on 16 vCPUs, summing to 8.6 min.", "r²SCAN relaxation in a fixed cell, 7 runs (cell with vacuum): from 19 s (13 atoms, 81 k-points, 7 steps) to 2.2 min (65 atoms, 18 k-points, 7 steps) on 16 vCPUs (AMD EPYC), summing to 8.5 min.", "r²SCAN single point, 10 runs: from 29 s (13 atoms, 845 k-points) to 2.2 min (39 atoms, 65 k-points, cell with vacuum) on 16 vCPUs (AMD EPYC), summing to 13 min.", "r²SCAN single point (13 atoms, 169 k-points, cell with vacuum): 41 s on 4 vCPUs (AMD EPYC).", "Together these used 8.2 vCPU-hours.", "These runs were for 7 cuts of its faces together."]}}